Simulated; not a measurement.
{"series": "Crystals in F-43m with 1+1 Li, 1 Pd and 1 X in the primitive cell: Hall coefficients", "what_changes": "the element X, and at times its site or the structure's type", "about": "These values are gathered from the members' own records, and the series may have further members that aren't given here. A pair of members is compared in the methods that have both. The methods disagree on it if two put it in opposite orders, each by more than any stated margin, and it's otherwise too close to tell if one is within that margin. Signs are counted likewise. A percentage is null where the mean size is within the margin. Agreement between methods doesn't show that they're right.", "quantities": [{"quantity": "the mean weak-field Hall coefficient at 295 K, for equal mean free paths, in 1e-10 m³/C", "methods_and_checks": ["Plane-wave PAW DFT, on perfect crystals at zero pressure, some of which may really be disordered, or stable only at another pressure or temperature. The main method is r²SCAN. Every method takes the main one's 0 K lattice. The transport is semiclassical, and the scattering isn't calculated: all states are assumed to have equal paths. The mean is a third of the Hall tensor's trace, and is negative for electrons. Our Hall coefficients missed their lab check, which was fixed beforehand for equal paths. In 15 nonmagnetic compounds at room temperature, two of them silicides and none an aluminide, the main method's differed from the measured ones by a median 59%, with one sign wrong, and 5 of 14 elements' signs were wrong too. For equal times the compounds' differed by 57%, with no sign wrong. With the phonons' own scattering they differed by 39%, with no sign wrong, in the 14 that gave a value. Most of the measurements are of films or were read off figures, and three doubtful ones were left out. Other studies of three of our worst misses, which we looked for only afterwards, differ from those used by up to tenfold and lie nearer to ours, so these figures may overstate our errors up to twofold."], "members": [{"member": "Li2PdAl (F-43m)", "note": "The mean Hall coefficient's sign depends on the scattering: r²SCAN's for equal paths is the opposite of that for equal times and the phonons' own scattering in r²SCAN, PBEsol and RPBE, and so may be wrong. In r²SCAN its bands' parts of the mean Hall coefficient for equal paths nearly cancel, so unequal scattering could change even its sign.", "r²SCAN": -0.061, "PBEsol": -0.066, "LAK": -0.045, "HSE06": -0.042, "r²SCAN with spin–orbit coupling": -0.067}, {"member": "Li2PdGa (F-43m)", "note": "The mean Hall coefficient's sign depends on the scattering: r²SCAN's for equal paths is the opposite of that for equal times and the phonons' own scattering in r²SCAN, PBEsol and RPBE, and so may be wrong. In r²SCAN its bands' parts of the mean Hall coefficient for equal paths nearly cancel, so unequal scattering could change even its sign.", "r²SCAN": -0.071, "PBEsol": -0.075, "LAK": -0.045, "HSE06": -0.05, "r²SCAN with spin–orbit coupling": -0.072}, {"member": "Li2PdIn (F-43m)", "note": "The mean Hall coefficient's sign depends on the scattering: r²SCAN's for equal paths is the opposite of that for equal times and the phonons' own scattering in r²SCAN, PBEsol and RPBE, and so may be wrong. In r²SCAN its bands' parts of the mean Hall coefficient for equal paths nearly cancel, so unequal scattering could change even its sign.", "r²SCAN": -0.059, "PBEsol": -0.061, "LAK": -0.031, "HSE06": -0.045, "r²SCAN with spin–orbit coupling": -0.06}, {"member": "Li2PdSb (F-43m)", "note": "In HSE06 the program warned of a possible lower state, with a gap or unpaired spins, though true metals can get that warning too. None was searched for.", "r²SCAN": 2.55, "PBEsol": 2.47, "LAK": 2.57, "HSE06": 2.53, "r²SCAN with spin–orbit coupling": 2.65}], "agreement": {"margin": 0.05, "all methods": {"on_each_member's_sign": {"agree": 1, "disagree": 0, "too_close_to_tell": 3}, "on_each_pair's_order": {"agree": 3, "disagree": 0, "too_close_to_tell": 3}}, "PBEsol against r²SCAN": {"on_each_member's_sign": {"agree": 4, "disagree": 0}, "on_each_pair's_order": {"agree": 3, "disagree": 0, "too_close_to_tell": 3}, "mean_difference": -0.0227, "mean_absolute_difference_as_percent_of_the_mean_size": 3.3, "mean_absolute_difference_in_changes_between_members_as_percent_of_their_mean_size": 3.0}, "LAK against r²SCAN": {"on_each_member's_sign": {"agree": 1, "disagree": 0, "too_close_to_tell": 3}, "on_each_pair's_order": {"agree": 3, "disagree": 0, "too_close_to_tell": 3}, "mean_difference": 0.0225, "mean_absolute_difference_as_percent_of_the_mean_size": 3.3, "mean_absolute_difference_in_changes_between_members_as_percent_of_their_mean_size": 0.5}, "HSE06 against r²SCAN": {"on_each_member's_sign": {"agree": 1, "disagree": 0, "too_close_to_tell": 3}, "on_each_pair's_order": {"agree": 3, "disagree": 0, "too_close_to_tell": 3}, "mean_difference": 0.0085, "mean_absolute_difference_as_percent_of_the_mean_size": 2.7, "mean_absolute_difference_in_changes_between_members_as_percent_of_their_mean_size": 1.6}, "r²SCAN with spin–orbit coupling against r²SCAN": {"on_each_member's_sign": {"agree": 4, "disagree": 0}, "on_each_pair's_order": {"agree": 3, "disagree": 0, "too_close_to_tell": 3}, "mean_difference": 0.023, "mean_absolute_difference_as_percent_of_the_mean_size": 3.9, "mean_absolute_difference_in_changes_between_members_as_percent_of_their_mean_size": 4.0}}}, {"quantity": "the mean weak-field Hall coefficient at 295 K, for equal relaxation times, in 1e-10 m³/C", "methods_and_checks": ["Plane-wave PAW DFT, on perfect crystals at zero pressure, some of which may really be disordered, or stable only at another pressure or temperature. The main method is r²SCAN. Every method takes the main one's 0 K lattice. The transport is semiclassical, and the scattering isn't calculated: all states are assumed to have equal times. The mean is a third of the Hall tensor's trace, and is negative for electrons. Our Hall coefficients missed their lab check, which was fixed beforehand for equal paths. In 15 nonmagnetic compounds at room temperature, two of them silicides and none an aluminide, the main method's differed from the measured ones by a median 59%, with one sign wrong, and 5 of 14 elements' signs were wrong too. For equal times the compounds' differed by 57%, with no sign wrong. With the phonons' own scattering they differed by 39%, with no sign wrong, in the 14 that gave a value. Most of the measurements are of films or were read off figures, and three doubtful ones were left out. Other studies of three of our worst misses, which we looked for only afterwards, differ from those used by up to tenfold and lie nearer to ours, so these figures may overstate our errors up to twofold."], "members": [{"member": "Li2PdAl (F-43m)", "note": "The mean Hall coefficient's sign depends on the scattering: r²SCAN's for equal paths is the opposite of that for equal times and the phonons' own scattering in r²SCAN, PBEsol and RPBE, and so may be wrong. In r²SCAN its bands' parts of the mean Hall coefficient for equal paths nearly cancel, so unequal scattering could change even its sign.", "r²SCAN": 0.482, "PBEsol": 0.489, "LAK": 0.416, "HSE06": 0.423, "r²SCAN with spin–orbit coupling": 0.478}, {"member": "Li2PdGa (F-43m)", "note": "The mean Hall coefficient's sign depends on the scattering: r²SCAN's for equal paths is the opposite of that for equal times and the phonons' own scattering in r²SCAN, PBEsol and RPBE, and so may be wrong. In r²SCAN its bands' parts of the mean Hall coefficient for equal paths nearly cancel, so unequal scattering could change even its sign.", "r²SCAN": 0.551, "PBEsol": 0.55, "LAK": 0.485, "HSE06": 0.508, "r²SCAN with spin–orbit coupling": 0.546}, {"member": "Li2PdIn (F-43m)", "note": "The mean Hall coefficient's sign depends on the scattering: r²SCAN's for equal paths is the opposite of that for equal times and the phonons' own scattering in r²SCAN, PBEsol and RPBE, and so may be wrong. In r²SCAN its bands' parts of the mean Hall coefficient for equal paths nearly cancel, so unequal scattering could change even its sign.", "r²SCAN": 0.625, "PBEsol": 0.633, "LAK": 0.54, "HSE06": 0.564, "r²SCAN with spin–orbit coupling": 0.607}, {"member": "Li2PdSb (F-43m)", "note": "In HSE06 the program warned of a possible lower state, with a gap or unpaired spins, though true metals can get that warning too. None was searched for.", "r²SCAN": 2.22, "PBEsol": 2.16, "LAK": 2.23, "HSE06": 2.19, "r²SCAN with spin–orbit coupling": 2.2}], "agreement": {"margin": 0.05, "all methods": {"on_each_member's_sign": {"agree": 4, "disagree": 0}, "on_each_pair's_order": {"agree": 6, "disagree": 0}}, "PBEsol against r²SCAN": {"on_each_member's_sign": {"agree": 4, "disagree": 0}, "on_each_pair's_order": {"agree": 6, "disagree": 0}, "mean_difference": -0.0115, "mean_absolute_difference_as_percent_of_the_mean_size": 2.0, "mean_absolute_difference_in_changes_between_members_as_percent_of_their_mean_size": 4.0}, "LAK against r²SCAN": {"on_each_member's_sign": {"agree": 4, "disagree": 0}, "on_each_pair's_order": {"agree": 6, "disagree": 0}, "mean_difference": -0.0518, "mean_absolute_difference_as_percent_of_the_mean_size": 5.9, "mean_absolute_difference_in_changes_between_members_as_percent_of_their_mean_size": 5.4}, "HSE06 against r²SCAN": {"on_each_member's_sign": {"agree": 4, "disagree": 0}, "on_each_pair's_order": {"agree": 6, "disagree": 0}, "mean_difference": -0.0483, "mean_absolute_difference_as_percent_of_the_mean_size": 5.0, "mean_absolute_difference_in_changes_between_members_as_percent_of_their_mean_size": 2.1}, "r²SCAN with spin–orbit coupling against r²SCAN": {"on_each_member's_sign": {"agree": 4, "disagree": 0}, "on_each_pair's_order": {"agree": 6, "disagree": 0}, "mean_difference": -0.0118, "mean_absolute_difference_as_percent_of_the_mean_size": 1.2, "mean_absolute_difference_in_changes_between_members_as_percent_of_their_mean_size": 1.2}}}, {"quantity": "the mean weak-field Hall coefficient at 295 K, for the phonons' own scattering, in 1e-10 m³/C", "methods_and_checks": ["Plane-wave PAW DFT, on perfect crystals at zero pressure, some of which may really be disordered, or stable only at another pressure or temperature. The main method is r²SCAN. The linearised Boltzmann equation was solved at 295 K, at each functional's own 0 K lattice and without spin–orbit coupling, with harmonic phonons and their couplings from density-functional perturbation theory. It leaves out thermal expansion, anharmonicity, defects and all other scattering. The mean is a third of the Hall tensor's trace, and is negative for electrons. Our Hall coefficients missed their lab check, which was fixed beforehand for equal paths. In 15 nonmagnetic compounds at room temperature, two of them silicides and none an aluminide, the main method's differed from the measured ones by a median 59%, with one sign wrong, and 5 of 14 elements' signs were wrong too. For equal times the compounds' differed by 57%, with no sign wrong. With the phonons' own scattering they differed by 39%, with no sign wrong, in the 14 that gave a value. Most of the measurements are of films or were read off figures, and three doubtful ones were left out. Other studies of three of our worst misses, which we looked for only afterwards, differ from those used by up to tenfold and lie nearer to ours, so these figures may overstate our errors up to twofold."], "members": [{"member": "Li2PdAl (F-43m)", "r²SCAN": 0.648, "PBEsol": 0.607, "RPBE": 0.755}, {"member": "Li2PdGa (F-43m)", "r²SCAN": 0.795, "PBEsol": 0.742, "RPBE": 0.883}, {"member": "Li2PdIn (F-43m)", "r²SCAN": 1.02, "PBEsol": 0.97, "RPBE": 1.11}, {"member": "Li2PdSb (F-43m)", "note": "In HSE06 the program warned of a possible lower state, with a gap or unpaired spins, though true metals can get that warning too. None was searched for.", "r²SCAN": 2.44, "PBEsol": 2.37, "RPBE": 2.44}], "agreement": {"margin": 0.05, "all methods": {"on_each_member's_sign": {"agree": 4, "disagree": 0}, "on_each_pair's_order": {"agree": 6, "disagree": 0}}, "PBEsol against r²SCAN": {"on_each_member's_sign": {"agree": 4, "disagree": 0}, "on_each_pair's_order": {"agree": 6, "disagree": 0}, "mean_difference": -0.0535, "mean_absolute_difference_as_percent_of_the_mean_size": 4.4, "mean_absolute_difference_in_changes_between_members_as_percent_of_their_mean_size": 1.6}, "RPBE against r²SCAN": {"on_each_member's_sign": {"agree": 4, "disagree": 0}, "on_each_pair's_order": {"agree": 6, "disagree": 0}, "mean_difference": 0.0713, "mean_absolute_difference_as_percent_of_the_mean_size": 5.8, "mean_absolute_difference_in_changes_between_members_as_percent_of_their_mean_size": 5.8}}}, {"quantity": "the transverse magnetoresistance at 295 K, in 10 T and for a path of 10 nm, in %", "methods_and_checks": ["Plane-wave PAW DFT, on perfect crystals at zero pressure, some of which may really be disordered, or stable only at another pressure or temperature. The main method is r²SCAN. Every method takes the main one's 0 K lattice. The transport is semiclassical, and the scattering isn't calculated: all states are assumed to have equal paths. It's a mean over three axes at right angles, and has no lab check."], "members": [{"member": "Li2PdAl (F-43m)", "r²SCAN": 0.44, "PBEsol": 0.44, "LAK": 0.45, "HSE06": 0.46, "r²SCAN with spin–orbit coupling": 0.42}, {"member": "Li2PdGa (F-43m)", "r²SCAN": 0.38, "PBEsol": 0.38, "LAK": 0.4, "HSE06": 0.4, "r²SCAN with spin–orbit coupling": 0.35}, {"member": "Li2PdIn (F-43m)", "r²SCAN": 0.42, "PBEsol": 0.41, "LAK": 0.45, "HSE06": 0.44, "r²SCAN with spin–orbit coupling": 0.38}, {"member": "Li2PdSb (F-43m)", "note": "In HSE06 the program warned of a possible lower state, with a gap or unpaired spins, though true metals can get that warning too. None was searched for.", "r²SCAN": 0.53, "PBEsol": 0.54, "LAK": 0.51, "HSE06": 0.51, "r²SCAN with spin–orbit coupling": 0.41}], "agreement": {"margin": 0.01, "all methods": {"on_each_member's_sign": {"agree": 4, "disagree": 0}, "on_each_pair's_order": {"agree": 4, "disagree": 0, "too_close_to_tell": 2}}, "PBEsol against r²SCAN": {"on_each_member's_sign": {"agree": 4, "disagree": 0}, "on_each_pair's_order": {"agree": 6, "disagree": 0}, "mean_difference": 0.0, "mean_absolute_difference_as_percent_of_the_mean_size": 1.1, "mean_absolute_difference_in_changes_between_members_as_percent_of_their_mean_size": 12.8}, "LAK against r²SCAN": {"on_each_member's_sign": {"agree": 4, "disagree": 0}, "on_each_pair's_order": {"agree": 5, "disagree": 0, "too_close_to_tell": 1}, "mean_difference": 0.01, "mean_absolute_difference_as_percent_of_the_mean_size": 4.5, "mean_absolute_difference_in_changes_between_members_as_percent_of_their_mean_size": 34.0}, "HSE06 against r²SCAN": {"on_each_member's_sign": {"agree": 4, "disagree": 0}, "on_each_pair's_order": {"agree": 6, "disagree": 0}, "mean_difference": 0.01, "mean_absolute_difference_as_percent_of_the_mean_size": 4.5, "mean_absolute_difference_in_changes_between_members_as_percent_of_their_mean_size": 25.5}, "r²SCAN with spin–orbit coupling against r²SCAN": {"on_each_member's_sign": {"agree": 4, "disagree": 0}, "on_each_pair's_order": {"agree": 5, "disagree": 0, "too_close_to_tell": 1}, "mean_difference": -0.0525, "mean_absolute_difference_as_percent_of_the_mean_size": 11.9, "mean_absolute_difference_in_changes_between_members_as_percent_of_their_mean_size": 66.0}}}]}